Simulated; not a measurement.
{"formula": "MnPSe3", "space_group": "R-3", "property": "the gap and the moments in HISS, a hybrid with two range separations", "method": {"name": "a middle-range hybrid, starting from the crystal as relaxed in r²SCAN+rVV10", "program": "dft", "run_in": "HISS", "in_general": "HISS has exact exchange only at middle range (Lucero et al., 2012). Spin–orbit coupling and zero-point motion are left out. Allowing for those, in our tests it usually beat HSE06 in main-group semiconductors above 1.5 eV (tetrahedral ones mostly within 0.3), copper and silver halides, and wide-gap ionic crystals, though there it stays too narrow. Narrower gaps were too wide, and transition-metal oxides' by up to 3 eV. The DFT code gives the levels and the moments, and our own scripts find the band edges among them.", "caveats": ["The authors of HISS fitted its three parameters partly to the band gaps of a small set of solids, and this crystal may have been among them."]}, "notes": ["The DFT code calculated the crystal as relaxed in r²SCAN+rVV10, with no atom moved and in its magnetic order, in HISS, which has exact exchange only at middle range, on PBE: at most 36%, where two electrons are 0.8 Å apart, and none where they meet or are far apart."], "values": {"band_gap_by_HISS_in_eV": 2.89, "excess_of_the_least_direct_gap_over_the_band_gap_by_HISS_in_eV": 0}, "structure": {"cell": {"a": 6.354, "c": 20.072}, "sites": [["Mn", "6c", 0, 0, 0.1675], ["P", "6c", 0, 0, 0.4446], ["Se", "18f", -0.0009, 0.3351, 0.2512]], "relaxed_in": "r²SCAN+rVV10", "starting_structure": "a calculated one from the Materials Project"}, "notes_on_the_results": {"notes": ["Band gap (HISS): 2.89 eV, direct, at a point near k = (0.65, −0.32, 0.59). r²SCAN+rVV10's own gap is 1.58 eV, from a point near k = (0.31, −0.16, 0.21) to a point near k = (0.33, 0.33, 0.1), and its least direct gap is 1.65 eV. Here k is in the reciprocal axes of the conventional cell.", "Moments in HISS: Mn 4.53 (4.38 before) μB, with a net moment of 0.00 μB per formula unit."]}, "run_times": {"this_calculation": ["HISS single point with band energies (10 atoms, 36 k-points, bands at 5 k-points, spin-polarised): 2.1 min on 16 vCPUs (AMD EPYC)."]}}